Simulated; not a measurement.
{"formula": "Ti2Pd2Au2InAl", "space_group": "P-4m2", "property": "electric field gradients and quadrupole couplings", "method": {"name": "r²SCAN", "program": "our DFT code", "known_error": "These runs use our DFT code's usual PAW data, as the ground state did."}, "notes": ["The gradients are for atoms at rest. Vzz is the tensor's principal value of largest size. A coupling is the size of eQVzz/h, for the isotope's tabulated quadrupole moment Q (Stone, IAEA, INDC(NDS)-0833, 2021). A site's number counts its element's sites in the structure's order.", "Spin–orbit coupling is left out, which can move the gradients at and beside Au and In. In our tests it moved some heavy elements' by next to nothing, and Bi's in Bi₂Se₃ by over half.", "The gradients are those of the magnetic state, whose order, uneven filling of the orbitals or slight distortion can give a site a gradient or an asymmetry that the structure's symmetry forbids. Where it makes a site's atoms differ, the largest is given. An NQR line leaves out the hyperfine field of that order, which would split it."], "caution": "Some of these results are doubtful; see the notes after them.", "values": {"sites": {"Ti1": {"Vzz_1e21_V_per_m2": -0.65, "asymmetry": 0.0, "isotope": "49Ti", "quadrupole_coupling_size_MHz": 3.88, "highest_NQR_line_MHz": 0.832}, "Ti2": {"Vzz_1e21_V_per_m2": 2.1, "asymmetry": 0.0, "isotope": "49Ti", "quadrupole_coupling_size_MHz": 12.5, "highest_NQR_line_MHz": 2.69}, "Pd": {"Vzz_1e21_V_per_m2": 2.75, "asymmetry": 0.88, "isotope": "105Pd", "quadrupole_coupling_size_MHz": 44.0, "highest_NQR_line_MHz": 11.8}, "Au": {"Vzz_1e21_V_per_m2": 3.4, "asymmetry": 0.21, "Vzz_axis": "at right angles to c", "isotope": "197Au", "quadrupole_coupling_size_MHz": 44.9, "highest_NQR_line_MHz": 22.6}, "In": {"Vzz_1e21_V_per_m2": 3.42, "asymmetry": 0.0, "isotope": "115In", "quadrupole_coupling_size_MHz": 63.8, "highest_NQR_line_MHz": 10.6}, "Al": {"Vzz_1e21_V_per_m2": 0.87, "asymmetry": 0.0, "isotope": "27Al", "quadrupole_coupling_size_MHz": 3.09, "highest_NQR_line_MHz": 0.928}}}, "structure": {"cell": {"a": 4.42, "c": 6.733}, "sites": [["Ti", "1a", 0, 0, 0], ["Ti", "1c", 0.5, 0.5, 0.5], ["Pd", "2g", 0, 0.5, 0.2775], ["Au", "2g", 0, 0.5, 0.7353], ["In", "1b", 0.5, 0.5, 0], ["Al", "1d", 0, 0, 0.5]], "relaxed_in": "r²SCAN", "starting_structure": "a calculated one from the Open Quantum Materials Database"}, "ground_state": {"method": "r²SCAN", "program": "our DFT code", "energy_above_hull_meV_per_atom": 60, "magnetic_order": "ferromagnetic", "kind_of_order_is_decided_in_this_method": false}, "notes_on_the_results": {"notes": ["By Löwdin's projections in our DFT code, Au's d orbitals hold 9.57 electrons, and dxy + dx²−y² − (dxz + dyz)/2 − dz² is 0.00, with z along the axis of Vzz. These counts move charge from anions to cations, so they compare only between sites with like neighbours, and to about 0.03 electron. A positive imbalance makes Vzz more positive, but uneven p orbitals, which aren't counted, often outweigh it.", "The gradient at Pd is what is left of large parts that cancel. In our repeats of gradients over 0.3 × 10²¹ V/m² that passed our other checks, our DFT code's and VASP's sizes differed by over a quarter at 3 of 36 sites of Pd.", "The gradient at Au is less sure than the known error says. Those of linear gold(I) were 11 to 38% too small, and those of square-planar gold(III) up to 1.9 mm/s off, most of all where the measured one is near zero.", "At Ti1, Ti2, Pd, In and Al, a coarser mesh of k-points may change the gradient by up to a quarter, or by 0.04 × 10²¹ V/m² where it is small.", "Where the asymmetry is near 1, Vzz's sign and axis say little.", "The remaining notes are on the crystal's structure and ground state.", "The magnetic order is undecided, since the lowest states are too close to rank with confidence. DFT often gives a metal weak moments that the real one lacks, so this one's may not be real."]}, "run_times": {"this_property": ["Our DFT code, r²SCAN single point with electric field gradients (8 atoms, 3,042 k-points, spin-polarised): 68 s on 16 vCPUs (Intel Xeon).", "Our DFT code, r²SCAN single point with electric field gradients on a coarser k-mesh as a check (8 atoms, 1,400 k-points, spin-polarised): 2.5 min on 4 vCPUs (Intel Xeon).", "Our DFT code, r²SCAN single point (8 atoms, 640 k-points, spin-polarised): 2.4 min on 4 vCPUs (AMD EPYC).", "Together these used 37 vCPU-minutes."]}}